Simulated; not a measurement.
{"formula": "Ca12Zn5In", "space_group": "Immm", "property": "magnetic ground state among collinear orders", "method": {"name": "r²SCAN", "program": "dft", "known_error": "On metals with no moment on V to Ni or in an f shell in our tests, it told rightly whether a magnet has a net moment or is an antiferromagnet in 4 of 7, gave moments to 7 of 18 that have no magnetic order, and made weak magnets' moments several times too large. Its competing phases and elements may have used any of our builds. Put on one zero, their energies agreed within 0.13 meV per atom in nine of ten, but about one magnetic run in fifty ended in another state."}, "notes": ["The moments are spins alone, and a site's is that within a sphere whose radius is about 0.4 of its atom's shortest bond.", "A label such as Ca1 counts that element's sites, in the structure's order.", "The polarisation is averaged over about 0.1 eV.", "r²SCAN can give a metal moments that are too large, or that the real one lacks, and can choose the wrong order."], "caution": "Some of these results are doubtful; see the notes after them.", "values": {"magnetic_order": "ferromagnetic", "kind_of_order_is_decided_in_this_method": false, "net_moment_μB_per_formula_unit": 0.09, "magnetisation_T": 0.002, "site_moments_μB": {"Ca1": 0.03, "Zn1": 0.03, "Zn2": -0.14}, "spin_polarisation_at_fermi_level_percent": 4, "list_of_orders": [{"order": "parallel spins", "energy_meV_per_magnetic_atom": 0}, {"order": "no moments", "energy_meV_per_magnetic_atom": 32}]}, "structure": {"cell": {"a": 9.938, "b": 10.338, "c": 10.879}, "sites": [["Ca", "8l", 0, 0.1891, 0.2424], ["Ca", "8m", 0.3018, 0, 0.3327], ["Ca", "8n", 0.2792, 0.1808, 0], ["Zn", "2a", 0, 0, 0], ["Zn", "4g", 0, 0.3471, 0], ["Zn", "4j", 0.5, 0, 0.1178], ["In", "2c", 0.5, 0.5, 0]], "relaxed_in": "r²SCAN", "starting_structure": "a calculated one from the Alexandria database"}, "ground_state": {"method": "r²SCAN", "program": "dft", "energy_above_hull_meV_per_atom": 14}, "notes_on_the_results": {"notes": ["By their coarse meshes of k-points, the list's energies can be several meV off.", "The magnetic order is undecided, since no order with opposed spins was tried. The values are for parallel spins.", "This is the lowest state found from two collinear starts. The list's distances and energies, per magnetic atom, are from rougher runs with fewer k-points, on the structure relaxed from parallel spins. With the two compared states relaxed and with the full k-points, the best other state lies 27 meV per magnetic atom higher. The atoms that count as magnetic here are 2/5 of the Zn."]}}